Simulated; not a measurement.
{"formula": "Li2CuSbS4", "space_group": "I-42m", "property": "band gap", "method": {"name": "HSE06, without phonons or spin–orbit coupling, but for the values that name the coupling", "program": "dft", "known_error": "In our tests on 80 compounds of Cu or Ag, HSE06 missed the measured gap by 0.35 eV on average, and was usually too narrow."}, "notes": ["The change that spin–orbit coupling makes to the gap is from HSE06 made self-consistent with it.", "Coordinates of k are in the reciprocal axes of the conventional cell."], "structure": {"cell": {"a": 5.409, "c": 11.281}, "sites": [["Li", "4d", 0, 0.5, 0.25], ["Cu", "2a", 0, 0, 0], ["Sb", "2b", 0, 0, 0.5], ["S", "8i", 0.245, 0.245, 0.1206]], "relaxed_in": "r²SCAN", "starting_structure": "a calculated one from the Alexandria database"}, "values": {"band_gap_eV": 1.91, "gap_type": "indirect", "valence_top_at": "Γ", "conduction_bottom_at": "zone-boundary point k = (0.5, 0.5, 0)", "least_direct_gap_eV": 1.98, "least_direct_gap_at": "Γ", "band_gap_with_spin_orbit_eV": 1.91, "least_direct_gap_with_spin_orbit_eV": 1.98}, "ground_state": {"method": "r²SCAN", "program": "dft", "energy_above_hull_meV_per_atom": 21, "band_gap_eV": 1.04, "band_gap_with_spin_orbit_eV": 1.04, "magnetic_order": "none"}, "run_times": {"this_property": ["HSE06 single point with band energies, 2 runs (8 atoms): 4 s (3×3×3 k-mesh, bands at 1 k-point) and 69 s (5×5×5 k-mesh, bands at 5 k-points) on 16 vCPUs.", "HSE06+SOC single point with band energies (8 atoms, 3×3×3 k-mesh, bands at 1 k-point): 27 s on 16 vCPUs (Intel Xeon).", "Together these used 27 vCPU-minutes."]}}